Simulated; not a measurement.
{"formula": "C6H10F6N2Si", "space_group": "P2/c", "property": "spin–orbit splittings at the band edges", "method": {"name": "r²SCAN with spin–orbit coupling", "program": "dft", "known_error": "In our tests on 11 semiconductors with no atom heavier than tellurium, r²SCAN's split-off energies were typically 5% under the measured ones (in Carrier and Wei, arXiv:cond-mat/0403409), while its gaps are usually too narrow, and its spin splittings have had only one test against measurement (Sakano et al., arXiv:1205.3005)."}, "notes": ["The bands, and so the gap, were made self-consistent with spin–orbit coupling, with no atom moved.", "The crystal has an inversion, which with time reversal keeps every level twofold, so no band's spins are split.", "Coordinates of k are in the reciprocal axes of the conventional cell.", "The remaining notes are on the crystal's structure and ground state.", "In a crystal of molecules, the gap in r²SCAN+rVV10 was typically 35 to 45% narrower than by G₀W₀ in our tests."], "structure": {"cell": {"a": 5.456, "b": 11.012, "c": 9.225, "beta": 125.67}, "sites": [["N", "4g", 0.2011, 0.1621, 0.4454], ["H", "4g", 0.0424, 0.1303, 0.4643], ["H", "4g", 0.1666, 0.4219, 0.9143], ["H", "4g", 0.2482, 0.0943, 0.3873], ["H", "4g", 0.3373, 0.3817, 0.5793], ["H", "4g", 0.3968, 0.1796, 0.5695], ["Si", "2e", 0, 0.8639, 0.25], ["C", "4g", 0.0941, 0.4928, 0.3426], ["C", "4g", 0.0966, 0.2745, 0.3427], ["C", "4g", 0.1897, 0.3836, 0.435], ["F", "4g", 0.2044, 0.1344, 0.9759], ["F", "4g", 0.2296, 0.0261, 0.7602], ["F", "4g", 0.2322, 0.2423, 0.7598]], "relaxed_in": "r²SCAN+rVV10", "starting_structure": "a measured one from the Crystallography Open Database"}, "values": {"r²SCAN_gap_without_the_coupling_eV": 4.69, "r²SCAN_gap_with_the_coupling_eV": 4.69, "valence_top_at": "near k = (0.02, 0.5, −0.4)", "conduction_bottom_at": "near k = (0, 0, 0.21)", "valence_spin_splitting_meV": 0, "valence_spin_splitting_coefficient_α_eV_Å": 0, "conduction_spin_splitting_meV": 0, "conduction_spin_splitting_coefficient_α_eV_Å": 0}, "ground_state": {"method": "r²SCAN+rVV10", "program": "dft", "energy_above_hull_meV_per_atom": 125, "magnetic_order": "none"}, "notes_on_the_results": {"notes": ["Without the coupling, neither edge is a threefold level that lies clear of the other bands, so no split-off energy is given."]}, "run_times": {"this_property": ["r²SCAN single point, 2 runs (50 atoms): 7 s (24 k-points) and 15 s (96 k-points) on 16 vCPUs (AMD EPYC).", "r²SCAN single point with band energies, 3 runs (50 atoms, 24 k-points): from 9 s (bands at 15 k-points) to 20 s (bands at 76 k-points) on 16 vCPUs (AMD EPYC), summing to 39 s.", "r²SCAN+SOC single point with band energies (50 atoms, 24 k-points, with a search for the band edges over many further k-points): 28 s on 16 vCPUs (Intel Xeon).", "Together these used 24 vCPU-minutes."]}}